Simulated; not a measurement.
{"formula": "C16H14O4S2", "space_group": "P-1", "property": "orbital make-up of the electronic states", "method": {"name": "r²SCAN+rVV10, with Löwdin's projections of the states", "program": "our DFT code", "known_error": "In our tests on 61 crystals, our DFT code and VASP agreed within 0.05 eV on a centre and 1 point on a share nine times in ten, but another choice of orbitals often changes a share by 10 to 60% of itself, and typically moves a centre by 0.1 eV, or by 0.3 for an early metal's d and 0.7 for a metal's p."}, "notes": ["Our DFT code projects the states on free atoms' orbitals, made orthogonal by Löwdin's method, and our own script averages over energy, so counts and shares are approximate.", "A shell's centre is the mean energy of the middle 80% of its filled states, over all its element's atoms, and its marks are the means around their 10% and 90% points. Its count includes its share of the bonds, so a formally empty shell has one too.", "What a shell has below the lowest energy that is counted, as in the 2s bands of N, O and F, is left out, so its count can be short.", "Energies are from the valence-band top, and states are counted down to −12 eV. A shell may have gaps between its marks, so its centre is a mean and needn't be a level. Weight in a distant band can pull a mark far out, and the centre too.", "The shares of the highest filled and the lowest empty state are means over any states that are degenerate with them. Those within 0.3 eV can differ, since a flatter band nearby can outweigh that state.", "The rest of the states lies in shells that aren't named, such as most elements' outer s, or in no orbital, as between the atoms.", "The remaining notes are on the crystal's structure and ground state.", "In a crystal of molecules, the gap in r²SCAN+rVV10 was typically 35 to 45% narrower than by G₀W₀ in our tests."], "caution": "The crystal's structure or ground state is in some doubt; see the notes after the results.", "structure": {"cell": {"a": 5.995, "b": 7.199, "c": 17.572, "alpha": 83.83, "beta": 85.39, "gamma": 74.91}, "sites": [["C", "2i", -0.007, 0.0398, 0.3972], ["C", "2i", 0.0314, 0.7612, 0.6166], ["C", "2i", 0.1194, 0.3339, 0.4191], ["C", "2i", 0.0876, 0.6586, 0.1908], ["C", "2i", 0.1464, 0.0483, 0.6372], ["C", "2i", 0.1988, 0.6524, 0.6658], ["C", "2i", 0.2202, 0.2632, 0.0738], ["C", "2i", 0.2921, 0.3117, -0.0008], ["C", "2i", 0.3153, 0.9373, 0.6853], ["C", "2i", 0.3116, 0.8334, 0.9705], ["C", "2i", 0.3417, 0.7387, 0.7002], ["C", "2i", 0.3818, 0.884, 0.8959], ["C", "2i", 0.3836, 0.1638, 0.1262], ["C", "2i", 0.42, 0.2846, 0.5032], ["C", "2i", 0.4021, 0.6776, 0.1033], ["C", "2i", 0.4728, 0.7358, 0.0236], ["H", "2i", 0.0959, 0.3273, 0.8138], ["H", "2i", 0.0376, 0.3008, 0.0918], ["H", "2i", 0.1214, 0.2033, 0.6266], ["H", "2i", 0.1213, 0.953, 0.4351], ["H", "2i", 0.1295, 0.8692, 0.988], ["H", "2i", 0.167, 0.3852, 0.9577], ["H", "2i", 0.1158, 0.7502, 0.2328], ["H", "2i", 0.1772, 0.5092, 0.2071], ["H", "2i", 0.2158, 0.4985, 0.6777], ["H", "2i", 0.2553, 0.961, 0.8552], ["H", "2i", 0.3185, 0.3968, 0.5379], ["H", "2i", 0.4685, 0.6521, 0.7388], ["H", "2i", 0.5343, 0.3437, 0.4618], ["H", "2i", 0.4819, 0.8367, 0.4609], ["O", "2i", 0.1112, 0.5054, 0.4097], ["O", "2i", 0.1711, 0.7204, 0.1157], ["O", "2i", 0.269, 0.2068, 0.464], ["O", "2i", 0.4639, 0.4021, 0.8478], ["S", "2i", 0.2668, 0.1127, 0.2194], ["S", "2i", 0.4746, 0.0755, 0.7246]], "relaxed_in": "r²SCAN+rVV10", "starting_structure": "a measured one from the Crystallography Open Database"}, "values": {"filled_shells": {"C 2p": {"electrons_per_atom": 2.7, "centre_eV": -4.98, "lower_mark_eV": -9.3, "upper_mark_eV": -1.3}, "H 1s": {"electrons_per_atom": 0.7, "centre_eV": -5.59, "lower_mark_eV": -9.7, "upper_mark_eV": -2.9}, "O 2p": {"electrons_per_atom": 4.4, "centre_eV": -3.89, "lower_mark_eV": -7.6, "upper_mark_eV": -1.2}, "S 3p": {"electrons_per_atom": 3.8, "centre_eV": -3.09, "lower_mark_eV": -6.9, "upper_mark_eV": -0.3}}, "shares_within_0.3_eV_of_the_valence_band_top_percent": {"C 2p": 48, "S 3p": 43, "O 2p": 5, "the rest": 3}, "shares_within_0.3_eV_of_the_conduction_band_bottom_percent": {"C 2p": 73, "O 2p": 15, "S 3p": 5, "H 1s": 1, "the rest": 6}, "shares_of_the_highest_filled_state_percent": {"C 2p": 54, "S 3p": 38, "O 2p": 5, "the rest": 2}, "shares_of_the_lowest_empty_state_percent": {"C 2p": 72, "O 2p": 14, "S 3p": 7, "H 1s": 1, "the rest": 6}}, "ground_state": {"method": "r²SCAN+rVV10", "program": "our DFT code", "energy_above_hull_meV_per_atom": 192, "magnetic_order": "none"}, "notes_on_the_results": {"notes": ["The remaining notes are on the crystal's structure and ground state.", "The crystal's relaxation moved far from the starting structure.", "Its volume ends 6% smaller and its cell's b ends 6% shorter than in the measured structure from which it began. The calculation leaves out thermal and zero-point expansion."]}, "run_times": {"this_property": ["Our DFT code, r²SCAN+rVV10 single point with density of states (72 atoms, 60 k-points, 320-point k-mesh for the density of states): 7.9 min on 16 vCPUs (Intel Xeon)."]}}